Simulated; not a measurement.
{"formula": "Cu2Ag3Au2", "space_group": "Cmmm", "property": "plasma frequency and Fermi velocity", "method": {"name": "r²SCAN", "program": "The DFT code and BoltzTraP2 26.3.1", "known_error": "In our tests on 28 metals, its plasma frequencies missed the measured ones by 13% in the median and were mostly too high, most of all in the magnets Fe and FeSn, at 1.7 and 2.6 times the measured."}, "notes": ["BoltzTraP2 interpolated the bands from 2220 irreducible k-points. The sums over the Fermi surface are at 300 K, without spin–orbit coupling. The plasma frequency is Drude's, unscreened. All electrons are taken to have one mean free path λ, which isn't calculated. Correlations that make electrons heavier are left out."], "values": {"plasma_frequency_eV": 7.18, "rms_fermi_velocity_1e5_m_per_s": 10.7, "resistivity_times_mean_free_path_1e-16_ohm_m2": 10.7, "lowest_plasma_frequency_eV": 6.74, "highest_plasma_frequency_eV": 7.5, "resistivity_times_mean_free_path_along_best_axis_1e-16_ohm_m2": 8.99, "resistivity_times_mean_free_path_along_worst_axis_1e-16_ohm_m2": 12.8}, "structure": {"cell": {"a": 4.133, "b": 18.933, "c": 2.821}, "sites": [["Cu", "4i", 0, 0.2153, 0], ["Ag", "2c", 0.5, 0, 0.5], ["Ag", "4i", 0, 0.0758, 0], ["Au", "4j", 0, 0.3397, 0.5]], "relaxed_in": "r²SCAN", "starting_structure": "a calculated one from the Alexandria database"}, "ground_state": {"method": "r²SCAN", "program": "dft", "energy_above_hull_meV_per_atom": 39, "magnetic_order": "none"}, "notes_on_the_results": {"notes": ["The plasma frequency is 7.50 eV along c, 7.26 along a and 6.74 along b, with a root mean square of 7.18. On their own k-mesh, these sums have 0.27 states per eV and atom at the Fermi level.", "The resistivity times λ is 8.99 × 10⁻¹⁶ Ω m² along c, 11.0 along a and 12.8 along b, with a harmonic mean of 10.7."]}, "run_times": {"this_property": ["r²SCAN single point with band energies (7 atoms, 448 k-points, bands at 130 k-points): 22 s on 4 vCPUs (AMD EPYC).", "r²SCAN single point with band energies, 8 runs (7 atoms, 448 k-points): from 13 s (bands at 340 k-points) to 19 s (bands at 798 k-points) on 16 vCPUs (AMD EPYC), summing to 2.0 min.", "BoltzTraP2, band interpolation and Boltzmann transport, 4 runs (7 atoms, 7 bands): from 10 s (340 irreducible k-points) to 37 s (2,220 irreducible k-points) on 4 vCPUs (AMD EPYC), summing to 77 s.", "Together these used 39 vCPU-minutes."]}}